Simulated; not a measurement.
{"formula": "Be2Si2As3P", "space_group": "C2", "property": "Seebeck coefficient against doping and temperature", "of": {"carriers": "electrons"}, "method": {"name": "Boltzmann equation at a constant relaxation time, on r²SCAN's bands with spin–orbit coupling", "program": "The DFT code and BoltzTraP2 26.3.1"}, "notes": ["Each mass is that of one parabolic band with as many electrons and the same conductivity or Seebeck coefficient.", "The values without an axis are for grains of all orientations side by side. In so low a symmetry the axes are the conductivity's principal ones, which are found anew at each doping and temperature.", "While one sign of carrier conducts, the coefficient depends on how the relaxation time changes with energy, and not on its length. The second set of values has scattering in proportion to the density of states, which in doped crystals missed measurements by more, nearly always falling short, and sometimes had the wrong sign.", "Doping only moves the Fermi level in the static crystal's bands, which is crude at 10²¹ per cm³. Phonon drag and polarons are left out, and whether the crystal can be so doped or so heated isn't calculated.", "The remaining notes are on the crystal's structure and ground state.", "The gap in r²SCAN is typically 20 to 30% too narrow, by our tests."], "caution": "Some of these results are doubtful; see the notes after them.", "values": {"net_doping_per_cm3": [1e+18, 1e+19, 1e+20, 1e+21], "seebeck_coefficient_microvolt_per_K": {"300 K": [-441, -253, -110, -38], "600 K": [-564, -369, -192, -74], "900 K": [-632, -439, -252, -106]}, "seebeck_coefficient_with_scattering_by_density_of_states_microvolt_per_K": {"300 K": [-364, -179, -56, -19], "600 K": [-473, -279, -115, -37], "900 K": [-540, -346, -166, -57]}, "seebeck_coefficient_by_axis_microvolt_per_K": {"best conducting": {"300 K": [-426, -236, -91, -38], "600 K": [-535, -340, -167, -75], "900 K": [-605, -412, -233, -108]}, "second": {"300 K": [-448, -261, -120, -41], "600 K": [-579, -383, -203, -79], "900 K": [-642, -448, -253, -112]}, "third": {"300 K": [-476, -288, -132, -33], "600 K": [-600, -403, -217, -66], "900 K": [-659, -466, -273, -96]}}, "conductivity_over_relaxation_time_1e18_per_ohm_m_s": {"300 K": [0.064, 0.63, 6.3, 54], "600 K": [0.062, 0.62, 6.1, 54], "900 K": [0.06, 0.59, 5.8, 53]}, "conductivity_over_relaxation_time_by_axis_1e18_per_ohm_m_s": {"best conducting": {"300 K": [0.1, 1.0, 8.4, 60], "600 K": [0.084, 0.83, 7.4, 60], "900 K": [0.071, 0.7, 6.5, 59]}, "second": {"300 K": [0.052, 0.52, 5.5, 58], "600 K": [0.055, 0.55, 5.7, 57], "900 K": [0.056, 0.56, 5.6, 57]}, "third": {"300 K": [0.036, 0.37, 4.9, 44], "600 K": [0.047, 0.47, 5.2, 44], "900 K": [0.052, 0.52, 5.4, 43]}}, "undoped_seebeck_coefficient_microvolt_per_K": {"600 K": 10, "900 K": 9}, "undoped_seebeck_coefficient_with_scattering_by_density_of_states_microvolt_per_K": {"600 K": -103, "900 K": -75}, "undoped_seebeck_coefficient_by_axis_microvolt_per_K": {"best conducting": {"600 K": -60, "900 K": 9}, "second": {"600 K": -49, "900 K": 57}, "third": {"600 K": 169, "900 K": -41}}, "undoped_conductivity_over_relaxation_time_1e18_per_ohm_m_s": {"600 K": 5.3e-05, "900 K": 0.0053}, "undoped_conductivity_over_relaxation_time_by_axis_1e18_per_ohm_m_s": {"best conducting": {"600 K": 6.5e-05, "900 K": 0.0061}, "second": {"600 K": 4.6e-05, "900 K": 0.005}, "third": {"600 K": 4.6e-05, "900 K": 0.0048}}, "undoped_carriers_of_each_sign_per_cm3": {"600 K": 420000000000000.0, "900 K": 4.5e+16}, "fermi_level_above_the_conduction_band_bottom_eV": {"300 K": [-0.06, 0.01, 0.11, 0.36], "600 K": [-0.19, -0.07, 0.08, 0.35], "900 K": [-0.35, -0.17, 0.03, 0.33]}, "conductivity_mass_in_electron_masses": {"300 K": [0.44, 0.44, 0.45, 0.52], "600 K": [0.46, 0.46, 0.46, 0.53], "900 K": [0.47, 0.48, 0.48, 0.53]}, "seebeck_mass_in_electron_masses": {"300 K": [0.67, 0.69, 0.88, 1.3], "600 K": [0.87, 0.88, 0.97, 1.3], "900 K": [1.0, 1.0, 1.1, 1.3]}, "highest_power_factor_over_relaxation_time_1e10_W_per_m_K2_s": {"300 K": 8.4, "600 K": 30, "900 K": 60}, "doping_at_that_power_factor_per_cm3": {"300 K": 3e+20, "600 K": 6e+20, "900 K": 1e+21}, "seebeck_coefficient_at_that_power_factor_microvolt_per_K": {"300 K": -65, "600 K": -92, "900 K": -106}, "with_a_coefficient_of_at_least_100_microvolt_per_K": {"highest_power_factor_over_relaxation_time_1e10_W_per_m_K2_s": {"300 K": 7.9, "600 K": 30}, "doping_at_that_power_factor_per_cm3": {"300 K": 1e+20, "600 K": 5e+20}, "seebeck_coefficient_at_that_power_factor_microvolt_per_K": {"300 K": -100, "600 K": -100}}, "gap_of_these_bands_eV": 1.19}, "structure": {"cell": {"a": 11.766, "b": 5.283, "c": 5.275, "beta": 116.52}, "sites": [["Be", "4c", 0.1219, 0, 0.8638], ["Si", "4c", 0.1232, 0.5138, 0.379], ["As", "2a", 0, 0.2419, 0], ["As", "4c", 0.25, 0.2577, 0.7682], ["P", "2b", 0, 0.7697, 0.5]], "relaxed_in": "r²SCAN", "starting_structure": "a calculated one from the Open Quantum Materials Database"}, "ground_state": {"method": "r²SCAN", "program": "dft", "energy_above_hull_meV_per_atom": 4, "magnetic_order": "none"}, "notes_on_the_results": {"notes": ["The bands have a gap of 1.19 eV, against a gap of 1.26 eV without spin–orbit coupling.", "Within 0.3 eV of their bottom, the conduction bands have minima at the zone-boundary point k = (1, 0, 0) (one valley), at Γ (one valley, 0.08 eV higher), at the zone-boundary point k = (1, 0, 0) (one valley, 0.16 eV higher) and at the zone-boundary point k = (1, 0, 0) (one valley, 0.28 eV higher). Here k is in the reciprocal axes of the conventional cell. Valleys with a barrier of under 15 meV between them count as one. Where two bands cross, the interpolation can make the crossing look like a valley.", "The sums count the calculated bands' states within 1.2 eV of the band edges, with BoltzTraP2's limit on the Fermi function's argument (fd._FD_XMAX) set to 60. For the second set, our script finds the mean squared velocity at each energy in bins of 0.005 meV, on up to eight randomly shifted k-meshes.", "BoltzTraP2 interpolated the bands from 609 k-points that symmetry leaves distinct, and misses further points near the edges by about 1 meV. As a check, the sums were repeated with those further points in the interpolation, with other random shifts. That changes the given tables of Seebeck coefficients and conductivities by 2% or less, with a coefficient's size taken as at least 86 μV/K and at most 500.", "The undoped values hang on the gap, and the coefficient above all on the assumption that electrons and holes have the same relaxation time. At 600 and 900 K the two sets disagree even in its sign, so the bands alone don't settle it. At 600 and 900 K they hold only for a perfect crystal, since a real one's defects can outnumber so few carriers. At 300 K so few carriers cross the gap that they aren't given.", "The highest power factor is sought among the dopings of 10¹⁷ to 10²¹ per cm³ that give the coefficient the carriers' own sign, and leave the Fermi level within 0.5 eV of the gap. At 900 K it is still rising at one of those limits. At 300 and 600 K its coefficient is under 100 μV/K in size, so the carriers' own conduction of heat would leave a poor thermoelectric."], "on_the_method": {"known_error": "In our only tests with gaps over 1 eV in r²SCAN, on three oxides and TiCoSb, whose gaps reach 2.2 eV, it fell short of all 14 measured coefficients, typically by a third."}}, "run_times": {"this_property": ["r²SCAN+SOC single point with band energies, 4 runs (8 atoms, 60 k-points): from 13 s (bands at 37 k-points) to 50 s (bands at 270 k-points) on 16 vCPUs (AMD EPYC), summing to 1.9 min.", "BoltzTraP2, band interpolation and Boltzmann transport, 2 runs (8 atoms, 16 bands): 89 s (609 irreducible k-points) and 91 s (645 irreducible k-points) on 4 vCPUs (AMD EPYC).", "BoltzTraP2, band interpolation and search for valleys (8 atoms, 16 bands, 609 irreducible k-points): 38 s on 4 vCPUs (Intel Xeon).", "Together these used 46 vCPU-minutes."]}}